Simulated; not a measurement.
{"formula": "K4IBr3", "space_group": "Pm-3m", "property": "refractive index and optical absorption", "method": {"name": "r²SCAN+rVV10 by independent particles, moved to HSE06's gap, without excitons, local fields, phonons or spin–orbit coupling", "program": "dft", "known_error": "In our tests on 54 crystals with direct gaps over 1.2 eV, it missed the refractive index measured below the gap by 3% on average, while Abbe numbers were about a quarter too high, and absorption near the edge was often only half the measured."}, "notes": ["The onsets rest on HSE06's gap, which is too narrow in such halides, and leave out excitons, which lower a real edge and so take back part of that error. In our tests on five, that gap lay from 1.5 eV under the measured edge of absorption to 0.3 above it.", "The remaining notes are on the crystal's structure and ground state.", "The gap of a halide in r²SCAN+rVV10 is typically 25 to 35% too narrow, by our tests.", "With spin–orbit coupling a gap in r²SCAN+rVV10 is usually too narrow, so it needn't be nearer the real one than the gap without."], "caution": "Some of these results are doubtful; see the notes after them.", "values": {"refractive_index_at_long_wavelengths": 1.64, "electronic_permittivity": 2.69, "refractive_index_at_589_nm": 1.67, "abbe_number": 34, "onset_of_direct_absorption_at_1_per_μm_eV": 5.42, "onset_above_band_gap_eV": 0.02, "onset_of_direct_absorption_at_10_per_μm_eV": 6.22, "direct_absorption_at_589_nm_per_μm": 0, "efficiency_of_an_ideal_solar_cell_0.5_μm_thick_by_direct_absorption_percent": 0.0}, "structure": {"cell": {"a": 6.678}, "sites": [["K", "1a", 0, 0, 0], ["K", "3c", 0, 0.5, 0.5], ["I", "1b", 0.5, 0.5, 0.5], ["Br", "3d", 0.5, 0, 0]], "relaxed_in": "r²SCAN+rVV10", "starting_structure": "a calculated one from the Open Quantum Materials Database"}, "ground_state": {"method": "r²SCAN+rVV10", "program": "dft", "energy_above_hull_meV_per_atom": 16, "magnetic_order": "none"}, "notes_on_the_results": {"notes": ["Every transition is moved up by 0.56 eV, which makes the least direct gap 5.40 eV, as in HSE06. That is also its band gap.", "The transition across r²SCAN+rVV10's least direct gap, at Γ, is allowed: its Kane energy 2|p|²/m is 6.83 eV, as a mean over polarisations. That is summed over the 3 transitions within about 0.03 eV of the lowest.", "Up to 12 eV, the mean ε₂, smoothed by 0.1 eV, has peaks of 4.8 at 7.6 eV and 4.2 at 10.4 eV.", "Spin–orbit coupling, which is left out, narrows the least direct gap by 0.27 eV, and may move the onsets by as much.", "The remaining notes are on the crystal's structure and ground state.", "The crystal's relaxation began in space group Pm with 8 atoms in the primitive cell, and ended within 0.03 Å of the higher symmetry of space group Pm-3m.", "Another structure of this formula, one from Alexandria in space group Cmmm, lies 8 meV per atom below the crystal."]}, "run_times": {"this_property": ["HSE06 single point with band energies (8 atoms, 3×3×3 k-mesh, bands at 7 k-points): 18 s on 16 vCPUs (Intel Xeon).", "r²SCAN+rVV10 single point with independent-particle optics, 2 runs (8 atoms, 54 k-points): 47 s (1 k-point for the optics, 28 empty bands) and 9.2 min (51 empty bands, k·p interpolation between the k-points) on 4 vCPUs (Intel Xeon).", "Together these used 45 vCPU-minutes."]}}